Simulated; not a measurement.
{"formula": "LaZr3F15", "space_group": "R3m", "property": "large polarons", "method": {"name": "r²SCAN, by Fröhlich's model and Feynman's solution of it, from the band masses, the Born charges and the vibrations at Γ", "program": "dft", "known_error": "In our tests on six simple semiconductors and halides, the electrons' coupling lay within 20% of the value that follows from measurements in five (listed by Devreese, arXiv:cond-mat/0004497) and was half of it in CuCl (whose measured phonon we took from memory), and holes, edges of d or f bands and compounds of Pb, Bi or Po weren't tested."}, "notes": ["Masses are in electron masses, at the polar phonons' energy from each band edge, and α is the Fröhlich coupling. The model leaves out short-range forces, which can trap a carrier whatever its α.", "Here k is in the reciprocal vectors of the cell that is given.", "The remaining notes are on the crystal's structure and ground state.", "The gap of a halide in r²SCAN is typically 25 to 35% too narrow, by our tests."], "caution": "Some of these results are doubtful; see the notes after them.", "structure": {"cell": {"a": 12.407, "c": 6.213}, "sites": [["La", "3a", 0, 0, 0.0217], ["Zr", "9b", 0.1442, 0.8558, 0.5161], ["F", "9b", 0.0741, 0.9259, 0.3107], ["F", "9b", 0.0801, 0.9199, 0.755], ["F", "9b", 0.2189, 0.7811, 0.7028], ["F", "18c", 0.0802, 0.3746, 0.2954]], "relaxed_in": "r²SCAN", "starting_structure": "a calculated one from the Open Quantum Materials Database"}, "values": {"electron_frohlich_coupling": 23.4, "electron_polaron_binding_meV": null, "electron_polaron_mass_m_e": null, "hole_frohlich_coupling": 20.4, "hole_polaron_binding_meV": null, "hole_polaron_mass_m_e": null, "mean_longitudinal_polar_phonon_meV": 48}, "ground_state": {"method": "r²SCAN", "program": "dft", "energy_above_hull_meV_per_atom": 23, "magnetic_order": "none"}, "notes_on_the_results": {"notes": ["ε∞ is 2.44 and ε₀ is too large to be sure of, and 1/ε∞ − 1/ε₀, as a mean over directions, is 0.340. The longitudinal polar modes that screen most lie between 30 and 81 meV.", "Electrons, at a point near k = (0.33, 0.33, 0.5): the conductivity mass is 14, and α uses ⟨√m⟩² = 15. Summed over the polar modes, α is 23.39, and with a mean phonon of 48 meV the length √(ħ/2mω) is 2.3 Å. The polaron is bound by 2910 meV, and its mass is 85000. By direction and band, the masses run from about 4.7 to 41 or more, so one mass stands for them only roughly. The polaron's binding and mass count as no value, since so strongly coupled a carrier may well trap itself and hop, which a large polaron's model doesn't describe.", "Holes, at a point near k = (1, 0, 0.23): the conductivity mass is 18, and α uses ⟨√m⟩² = 11. Summed over the polar modes, α is 20.41, and with a mean phonon of 48 meV the length √(ħ/2mω) is 2.7 Å. The polaron is bound by 2260 meV, and its mass is 55000. The polaron's binding and mass count as no value, since so strongly coupled a carrier may well trap itself and hop, which a large polaron's model doesn't describe. Many carriers would lie further from the edge than the band was followed, so the conductivity mass and the polaron's mass are rough.", "Each band within 0.12 eV of an edge is calculated out to 0.4 Å⁻¹ from it, and interpolated smoothly between the calculated directions. The conductivity mass is from the carriers' mean squared speed in those bands, by Boltzmann's weights. Their kT is set to two fifths of the phonons' energy, so that a parabolic band's current would be carried at that energy.", "For the coupling and the range of masses, a band is taken as a parabola in each direction, which understates α and the polaron's mass where it flattens further out. Where it doesn't reach the phonons' energy, the parabola is fitted where it comes nearest to that, and is rough. In the coupling, a split-off band counts by its Boltzmann factor at 300 K, or is left out if it's over 0.04 eV away and flat in some direction. A polaron's mass is the conductivity mass times the factor that Feynman's whole solution gives for the ellipsoid that best fits its band.", "The lowest vibration at Γ, at 20 cm⁻¹, is too near zero to tell whether the crystal would distort."]}, "run_times": {"this_property": ["r²SCAN DFPT Γ-point phonons, permittivity and Born charges with their ground state (19 atoms, 54 k-points, further k-points of its own for the field's response): 60 s on 16 vCPUs (Intel Xeon).", "r²SCAN single point with band energies, 2 runs (19 atoms, 54 k-points): 20 s (bands at 197 k-points) and 23 s (bands at 71 k-points) on 16 vCPUs.", "r²SCAN single point with band energies, 2 runs (19 atoms, 54 k-points, bands at 1 k-point): 17 to 19 s each on 4 vCPUs (Intel Xeon).", "Together these used 30 vCPU-minutes."]}}